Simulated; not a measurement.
{"formula": "Ag2InAlTe4", "space_group": "I-4", "property": "doping limits", "method": {"name": "r²SCAN+rVV10 supercells of the charged native defects, at one k-point, corrected for their size, and set against HSE06's band edges", "program": "VASP 6.6.1, with our DFT code for the band edges and the permittivity, and pydefect 0.10.1 for the correction", "known_error": "Where two crystals' limits differed by 0.75 eV or more, the one with the lower value had reached the higher measured carrier density in 26 of 26 p-type pairs, mostly against three oxides, and 36 of 47 n-type ones, and in wide gaps the limits can be too hopeful by 0.7 eV or more."}, "notes": ["A limit is the Fermi level at which the first of these native defects costs nothing, and says nothing of whether a dopant dissolves or is shallow.", "The remaining notes are on the crystal's structure and ground state.", "r²SCAN+rVV10 puts Cu's and Ag's filled d levels too high, so such a compound's gap is typically 0.6 to 1.1 eV too narrow, and can close.", "With spin–orbit coupling a gap in r²SCAN+rVV10 is usually too narrow, so it needn't be nearer the real one than the gap without."], "values": {"host_band_gap_eV": 1.52, "p_type_limit_above_valence_band_eV": -0.05, "n_type_limit_below_conduction_band_eV": 0.59, "growth_for_these_limits": "the best for each doping"}, "structure": {"cell": {"a": 6.407, "c": 12.401}, "sites": [["Ag", "2a", 0, 0, 0], ["Ag", "2c", 0, 0.5, 0.25], ["In", "2b", 0, 0, 0.5], ["Al", "2d", 0, 0.5, 0.75], ["Te", "8g", 0.2374, 0.2584, 0.8693]], "relaxed_in": "r²SCAN+rVV10", "starting_structure": "a calculated one, made by putting other elements into a structure from the Materials Project or the Crystallography Open Database and relaxing it with the learned potential PET-OMat"}, "ground_state": {"method": "r²SCAN+rVV10", "program": "our DFT code", "energy_above_hull_meV_per_atom": 0, "magnetic_order": "none"}, "notes_on_the_results": {"notes": ["The limits are from vacancies of Ag, In, Al and Te; interstitial Ag, In, Al and Te; the antisites Te on Ag, Te on Al, Te on In, Ag on Te, Al on Te, Al on Ag, In on Te, In on Ag, Ag on Al, Ag on In and In on Al. Net charges are in brackets, with any spin. With its electrons paired, each is taken at its usual charges, or, if it has none, at growing charges of both signs, up to one that is too great for it, and beyond 4 only as far as its ions' full charges lead. Unpaired electrons are tried where one of those states has a level for them. A listed state needn't be the defect's stable one anywhere in the gap, and at a high charge may include carriers that the host traps beside it. The supercell has 48 atoms, and its images lie 11.9 Å apart. There, at one mean-value k-point, away from Γ, VASP relaxed 89 defect structures with PBEsol, and then, with r²SCAN+rVV10, each defect's best at each charge that it held. A relaxation stops, often at its first step in the second functional, once it is predicted to gain under 4 meV more in the first or 8 meV in the second, and that gain is counted. One that runs out of steps may have up to 50 meV left. The size correction (after Kumagai and Oba) uses a static permittivity of 10.6 to 10.9 by axis.", "Aligned by the mean electrostatic potential, HSE06's valence-band top lies 0.29 eV below r²SCAN+rVV10's, and its conduction-band bottom 0.15 eV above r²SCAN+rVV10's, whose gap is 1.08 eV with the supercell's settings. These values leave out spin–orbit coupling, which narrows the ground state's gap by 0.18 eV. The chemical potentials are bounded by the crystal's competing phases, calculated in our DFT code with r²SCAN+rVV10 at 0 K. Any lower form of its own formula is ignored.", "p-type limit: −0.05 eV, counted from the valence-band top into the gap, and so inside the band. Only with the Fermi level there would In on Ag (2+) cost nothing. By HSE06's edges that is too near the edge to tell whether p-type doping is hindered. This is in the growth that favours p-type doping most, with chemical potentials, counted from the elements at 0 K, of −0.12 eV for Ag, −1.18 eV for In, −1.47 eV for Al and 0.00 eV for Te, in equilibrium with elemental Te, solid AgAlTe₂ from the Materials Project, solid AgInTe₂ from the Materials Project and solid Ag₂Te from the Materials Project.", "In that growth, with the Fermi level at the valence-band top, the formation energies, in the order in which the donors would pin it, are 0.10 eV for In on Ag (2+), 0.27 eV for Al on Ag (2+), 0.24 eV for interstitial Ag (+), 1.72 eV for interstitial Al (3+), 1.75 eV for Te on Ag (3+), 1.76 eV for interstitial In (3+), 1.51 eV for Te on Ag (2+, spin 1/2), 0.95 eV for Te on In (+), 2.84 eV for In on Te (3+), 2.01 eV for the Te vacancy (2+), 1.02 eV for Te on Al (+), 1.05 eV for Te on Ag (+), 1.07 eV for In on Ag (+, spin 1/2), 2.15 eV for interstitial In (2+, spin 1/2), 4.26 eV for Al on Te (3+), 2.90 eV for In on Te (2+, spin 1/2), 1.46 eV for Al on Ag (+, spin 1/2), 2.08 eV for Ag on Te (+), 4.22 eV for Al on Te (2+, spin 1/2), 2.14 eV for interstitial In (+), 2.77 eV for the Te vacancy (+, spin 1/2), 2.81 eV for In on Te (+) and 3.83 eV for Al on Te (+). Where a defect costs more at a greater charge, by these energies it never takes that charge with the Fermi level in the gap. In on Ag (2+) has 4 Te at 2.81 Å, where Ag had 4 Te at 2.77 Å.", "n-type limit: 0.59 eV, counted from the conduction-band bottom into the gap. With the Fermi level there, the Ag vacancy (−) costs nothing. This is in the growth that favours n-type doping most, with chemical potentials, counted from the elements at 0 K, of 0.00 eV for Ag, −0.81 eV for In, −1.10 eV for Al and −0.24 eV for Te, in equilibrium with elemental Ag, solid AgAlTe₂ from the Materials Project, solid AgInTe₂ from the Materials Project and solid Ag₂Te from the Materials Project.", "In that growth, with the Fermi level at the conduction-band bottom, the formation energies, in the order in which the acceptors would pin it, are −0.59 eV for the Ag vacancy (−), −0.58 eV for Ag on In (2−), −0.48 eV for Ag on Al (2−), −0.22 eV for the Al vacancy (3−), −0.13 eV for the In vacancy (3−), 0.06 eV for Ag on In (−, spin 1/2), 0.12 eV for Ag on Al (−, spin 1/2), 0.43 eV for the Al vacancy (2−, spin 1/2), 0.55 eV for the In vacancy (2−, spin 1/2), 2.28 eV for Ag on Te (3−), 2.10 eV for the Te vacancy (2−), 2.47 eV for interstitial Te (2−), 2.85 eV for In on Te (2−, spin 1/2), 3.26 eV for Al on Te (2−, spin 1/2), 2.05 eV for Ag on Te (−), 2.05 eV for the Te vacancy (−, spin 1/2), 2.55 eV for interstitial Te (−, spin 1/2), 2.58 eV for In on Te (−) and 2.96 eV for Al on Te (−). Where a defect costs more at a greater charge, by these energies it never takes that charge with the Fermi level in the gap. For a lower form of interstitial Te (2−), In on Te (3−) and In on Al (2−) there is only a rough estimate from PBEsol, by which each would pin the Fermi level later. Around the Ag vacancy (−), its 4 nearest Te (at first 2.79 Å away) move about 0.2 Å inwards.", "Interstitial Al (2+), Te on Al (3+), Te on Al (2+), Te on In (3+), Te on In (2+), Ag on Te (3+), Ag on Te (2+), Al on Te (5+), Al on Te (4+), In on Te (5+) and In on Te (4+) are left out, since each doesn't hold that charge here, and takes electrons from the valence band or from distant atoms. Ag on Te (2−) and Al on Te (3−) are left out, since each doesn't hold that charge here, and gives electrons to the conduction band or to distant atoms. Whether a defect holds a charge was tested only in PBEsol or r²SCAN, so a state that is left out might be held with the Fermi level between r²SCAN's band edge and HSE06's. The p-type limit lies beyond r²SCAN's own band edge, so such a state could pin the Fermi level sooner. A hole or an electron in a wide orbital that is made of a band's own states is taken to move with that band's edge from r²SCAN to HSE06. The formation energies above include that change, which is 0.29 eV for interstitial In (2+, spin 1/2), 0.29 eV for Te on Ag (2+, spin 1/2), 0.29 eV for Al on Te (2+, spin 1/2), 0.29 eV for the Al vacancy (2−, spin 1/2) and 0.29 eV for the In vacancy (2−, spin 1/2)."]}, "run_times": {"this_property": ["Our DFT code, r²SCAN single point, 2 runs (8 atoms): 15 s (36 k-points) and 30 s (144 k-points) on 4 vCPUs (Intel Xeon).", "Our DFT code, r²SCAN single point with band energies, 3 runs (8 atoms): from 8 s (36 k-points, bands at 3 k-points) to 37 s (36 k-points, bands at 49 k-points) on 4 vCPUs, summing to 64 s.", "Our DFT code, HSE06 single point with band energies (8 atoms, 75 k-points, bands at 3 k-points): 99 s on 16 vCPUs (AMD EPYC).", "Our DFT code, r²SCAN DFPT Γ-point phonons, permittivity and Born charges with their ground state (8 atoms, 5×5×5 k-mesh, 7×7×7 k-mesh for the density and further k-points of its own for the field's response): 2.3 min on 16 vCPUs (AMD EPYC).", "pydefect, finite-size charge corrections, 135 runs: 1 to 3 s each on 4 vCPUs (AMD EPYC), summing to 5.4 min.", "Its runs, timed or not, include those on the perfect crystal, and any on an element, but not those behind its hull of competing phases."]}}